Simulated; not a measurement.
{"formula": "Bi12GeO20", "space_group": "I23", "property": "an insulator's quasiparticle gap, with spin–orbit coupling", "method": {"name": "G₀W₀ with spin–orbit coupling, starting from the crystal as relaxed in r²SCAN", "program": "dft", "run_in": "G₀W₀ with spin–orbit coupling", "as_run": ["G₀W₀ from r²SCAN, by the DFT code, on the structure that r²SCAN relaxed in the DFT code, with the screening's full dependence on frequency and without phonons. Each band edge is then moved as spin–orbit coupling moves it in r²SCAN."], "by_quantity": ["band gap, least direct gap: G₀W₀ from r²SCAN, plus r²SCAN's shift by spin–orbit coupling"], "in_general": "One step of many-body perturbation theory corrects the band edges, usually r²SCAN's. With elements beyond Ni, each then moves as spin–orbit coupling moves it in r²SCAN. Excitons and phonons are left out. On 23 heavy-atom crystals it missed measured gaps by 0.2 eV on average and 0.9 at worst, mostly too wide. Beyond those, CsF's was 0.8 too narrow. Copper's filled d levels make gaps about 1 eV too narrow, probably partly because our basis is incomplete. The DFT code calculates the quasiparticle levels, and r²SCAN's with and without the coupling. Our own scripts extrapolate the first in plane waves and k-points, interpolate them onto the crystal's denser bands, and add the coupling's effect.", "caveats": ["No parameter was fitted to measurement, but r²SCAN is G₀W₀'s usual start here because it came nearest to measured gaps in tests, which may have included this crystal."]}, "notes": ["G₀W₀ from r²SCAN, by the DFT code, on the structure that r²SCAN relaxed in the DFT code, with the screening's full dependence on frequency and without phonons. Each band edge is then moved as spin–orbit coupling moves it in r²SCAN."], "values": {"band_gap_by_G₀W₀_plus_r²SCAN's_shift_by_spin–orbit_coupling_in_eV": 3.5, "least_direct_gap_by_G₀W₀_plus_r²SCAN's_shift_by_spin–orbit_coupling_in_eV": 3.77, "excess_of_the_least_direct_gap_over_the_band_gap_by_G₀W₀_plus_r²SCAN's_shift_by_spin–orbit_coupling_in_eV": 0.27}, "structure": {"cell": {"a": 10.191}, "sites": [["Bi", "24f", 0.0165, 0.1762, 0.6813], ["Ge", "2a", 0, 0, 0], ["O", "8c", 0.1003, 0.1003, 0.1003], ["O", "8c", 0.3049, 0.3049, 0.3049], ["O", "24f", 0.0127, 0.3663, 0.2515]], "relaxed_in": "r²SCAN", "starting_structure": "a measured one from the Crystallography Open Database"}, "notes_on_the_results": {"notes": ["Band gap in G₀W₀, with spin–orbit coupling: 3.50 eV, indirect, from Γ to a point near k = (0.68, 0, 0). The least direct gap is 3.77 eV, at a point near k = (0.6, 0, 0). Here k is in the reciprocal axes of the conventional cell. Without the coupling the band gap is 3.83 eV. The steps and the error that follow are of that gap.", "In r²SCAN, G₀W₀'s two edge states lie 2.94 eV apart. With bare exact exchange in place of r²SCAN's exchange and correlation they would lie 10.3 eV apart, so screening takes back 6.5 eV. The quasiparticles' weights Z are 0.76 at the top and 0.82 at the bottom.", "Convergence: 16 k-points, with the screening and the empty bands cut off at 100 eV, give an unconverged 3.39 eV. Extrapolating the mesh, from 8 and 16 points, changes that by 0.00 eV. Extrapolating the basis, by runs with harder PAW files and cutoffs of up to 260 eV on a coarser mesh, and by a remainder that is fitted to higher cutoffs in small cells, changes it by +0.44 eV. The numerical error is about ±0.10 eV, mostly from the basis."], "on_the_method": {"caveats": ["The numerical error is about ±0.10 eV, mostly from the basis."], "uncertainty_of_the_calculation": {"band gap": "0.1 eV"}}}, "run_times": {"this_calculation": ["G₀W₀@r²SCAN quasiparticle energies with their ground state, 4 runs (33 atoms): from 2.9 min (1 k-point, 1,498 bands, 105 eV screening cutoff) to 14 min (16 k-points, 1,359 bands, 100 eV screening cutoff) on 16 vCPUs (AMD EPYC), summing to 34 min.", "G₀W₀@r²SCAN quasiparticle energies with their ground state (33 atoms, 1 k-point, 1,359 bands, 100 eV screening cutoff): 2.8 min on 4 vCPUs (AMD EPYC).", "G₀W₀@r²SCAN quasiparticle energies with their ground state (33 atoms, 1 k-point, 5,243 bands, 260 eV screening cutoff): 9.6 min on 60 vCPUs (Intel Xeon).", "r²SCAN single point with band energies, 2 runs (33 atoms, 3×3×3 k-mesh): 17 s (bands at 2 k-points) and 31 s (bands at 1 k-point) on 4 vCPUs (AMD EPYC).", "r²SCAN+SOC single point with band energies (33 atoms, 3×3×3 k-mesh, with a search for the band edges over many further k-points): 12 min on 16 vCPUs (AMD EPYC).", "Together these used 22 vCPU-hours."]}}